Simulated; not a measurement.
{"formula": "IrTaO4", "space_group": "I4_1md", "property": "band gap under pressure", "method": {"name": "r²SCAN, from cells of slightly less and more volume with the shape and atoms relaxed, at 0 K", "program": "dft", "known_error": "In our tests of r²SCAN on nine mostly stiff crystals without moments, the gap's dE/d ln V was on average 1.0 eV from the measured one and its dE/dP 7 meV per GPa, though a soft crystal's error per GPa can be many times that."}, "notes": ["The slopes leave out spin–orbit coupling, which can change them.", "The remaining notes are on the crystal's structure and ground state.", "In our tests on compounds of Rh, Ir, Pd, Pt or Au with oxygen or a halogen, the gap in r²SCAN was typically 30 to 50% narrower than HSE06's, which may itself be too wide.", "With spin–orbit coupling a gap in r²SCAN is usually too narrow, so it needn't be nearer the real one than the gap without."], "caution": "Some of these results are doubtful; see the notes after them.", "values": {"gap_slope_with_pressure_meV_per_GPa": 0.5, "gap_slope_with_log_volume_eV": -0.13, "least_direct_gap_slope_with_log_volume_eV": -0.36, "hydrostatic_bulk_modulus_GPa": 266}, "structure": {"cell": {"a": 6.756, "c": 5.97}, "sites": [["Ir", "4a", 0, 0, 0], ["Ta", "4a", 0, 0, 0.4809], ["O", "8b", 0, 0.1978, 0.7387], ["O", "8b", 0, 0.2054, 0.2591]], "relaxed_in": "r²SCAN", "starting_structure": "a calculated one from the Alexandria database"}, "ground_state": {"method": "r²SCAN", "program": "dft", "energy_above_hull_meV_per_atom": 95, "band_gap_eV": 1.4, "band_gap_with_spin_orbit_eV": 1.25, "magnetic_order": "none"}, "notes_on_the_results": {"notes": ["With 2% less and more volume (steps of 0.02 in ln V), and the shape and atoms relaxed, the pressure changes by +5.58 and −5.06 GPa, which is a bulk modulus of 266 GPa. Each 1% of volume changes a by 0.32% and c by 0.36%.", "The r²SCAN gap changes by +2 meV when squeezed and by −3 meV when stretched, so dE/d ln V is −0.13 eV and dE/dP is 0.5 meV per GPa.", "The least direct gap changes by +6 meV when squeezed and by −9 meV when stretched, so its dE/d ln V is −0.36 eV and its dE/dP is 1.4 meV per GPa.", "A slope of under 1 eV in the volume is within the method's error, so even its sign is unsure."]}, "run_times": {"this_property": ["r²SCAN relaxation in a fixed cell, 5 runs (12 atoms, 256 k-points): from 7 s (1 step) to 14 s (5 steps) on 16 vCPUs (AMD EPYC), summing to 54 s.", "r²SCAN single point with band energies, 3 runs (12 atoms, 4×4×4 k-mesh): from 12 s (bands at 42 k-points) to 13 s (bands at 43 k-points) on 4 vCPUs (AMD EPYC), summing to 37 s.", "Together these used 17 vCPU-minutes."]}}